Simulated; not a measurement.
{"formula": "Hf3TiSe8", "space_group": "R-3m", "property": "spin–orbit splittings at the band edges", "method": {"name": "r²SCAN with spin–orbit coupling", "program": "dft", "known_error": "In our tests on 11 semiconductors with no atom heavier than tellurium, r²SCAN's split-off energies were typically 5% under the measured ones (in Carrier and Wei, arXiv:cond-mat/0403409), while its gaps are usually too narrow, and its spin splittings have had only one test against measurement (Sakano et al., arXiv:1205.3005)."}, "notes": ["The bands, and so the gap, were made self-consistent with spin–orbit coupling, with no atom moved.", "The crystal has an inversion, which with time reversal keeps every level twofold, so no band's spins are split.", "The remaining notes are on the crystal's structure and ground state.", "The ground state's two gaps alone don't show whether spin–orbit coupling has inverted the bands.", "With spin–orbit coupling a gap in r²SCAN+rVV10 is usually too narrow, unless the bands are inverted, so it needn't be nearer the real one than the gap without."], "caution": "Some of these results are doubtful; see the notes after them.", "values": {"r²SCAN_gap_without_the_coupling_eV": 0.31, "r²SCAN_gap_with_the_coupling_eV": 0.12, "valence_top_at": "Γ", "conduction_bottom_at": "Γ", "valence_spin_splitting_meV": 0, "valence_spin_splitting_coefficient_α_eV_Å": 0, "conduction_spin_splitting_meV": 0, "conduction_spin_splitting_coefficient_α_eV_Å": 0}, "structure": {"cell": {"a": 7.416, "c": 19.002}, "sites": [["Hf", "9d", 0.5, 0, 0.5], ["Ti", "3b", 0, 0, 0.5], ["Se", "6c", 0, 0, 0.2496], ["Se", "18h", 0.162, 0.838, 0.5809]], "relaxed_in": "r²SCAN+rVV10", "starting_structure": "a calculated one from the Alexandria database"}, "ground_state": {"method": "r²SCAN+rVV10", "program": "dft", "energy_above_hull_meV_per_atom": 21, "magnetic_order": "none"}, "notes_on_the_results": {"notes": ["In so narrow a gap the coupling may have inverted the bands, which this calculation doesn't check.", "Without the coupling, the valence edge at Γ has three levels within 246 meV. With it, the second pair of levels there lies 151 meV lower than the first, and the third 638 meV lower. The closest fit to one threefold level has a split-off energy of 520 meV. That doesn't count as a value, since the coupling may have carried them past the other edge.", "Without the coupling, the conduction edge at Γ has three levels within 14 meV. With it, the second pair of levels there lies 16 meV higher than the first, and the third 49 meV higher. The closest fit to one threefold level has a split-off energy of 39 meV, with the reverse of the coupling's sign in p orbitals. That doesn't count as a value, since unrelated levels can fit so small an energy by chance.", "The remaining notes are on the crystal's structure and ground state.", "In r²SCAN+rVV10, a gap as narrow as this crystal's is often half the real one, or less."]}, "run_times": {"this_property": ["r²SCAN single point, 2 runs (12 atoms): 5 s (3×3×3 k-mesh) and 7 s (5×5×5 k-mesh) on 4 vCPUs (AMD EPYC).", "r²SCAN single point with band energies (12 atoms, 108 k-points, bands at 60 k-points): 15 s on 16 vCPUs (Intel Xeon).", "r²SCAN single point with band energies (12 atoms, 108 k-points, bands at 13 k-points): 9 s on 4 vCPUs (AMD EPYC).", "r²SCAN+SOC single point with band energies (12 atoms, 4×4×4 k-mesh, with a search for the band edges over many further k-points): 21 s on 16 vCPUs (Intel Xeon).", "Together these used 11 vCPU-minutes."]}}